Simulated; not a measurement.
{"formula": "Cs3SbO3", "space_group": "P2_13", "property": "band gap under pressure", "method": {"name": "r²SCAN+rVV10, from cells of slightly less and more volume with the shape and atoms relaxed, at 0 K", "program": "dft", "known_error": "In our tests of r²SCAN on nine mostly stiff crystals without moments, the gap's dE/d ln V was on average 1.0 eV from the measured one and its dE/dP 7 meV per GPa, though a soft crystal's error per GPa can be many times that."}, "notes": ["The slopes leave out spin–orbit coupling, which can change them.", "The remaining notes are on the crystal's structure and ground state.", "The gap in r²SCAN+rVV10 is typically 20 to 30% too narrow, by our tests."], "caution": "The crystal's structure or ground state is in some doubt; see the notes after the results.", "values": {"gap_slope_with_pressure_meV_per_GPa": 66.8, "gap_slope_with_log_volume_eV": -1.51, "least_direct_gap_slope_with_log_volume_eV": -1.86, "hydrostatic_bulk_modulus_GPa": 22.6}, "structure": {"cell": {"a": 9.078}, "sites": [["Cs", "4a", 0.02, 0.02, 0.02], ["Cs", "4a", 0.2736, 0.2736, 0.2736], ["Cs", "4a", 0.7779, 0.7779, 0.7779], ["Sb", "4a", 0.5046, 0.5046, 0.5046], ["O", "12b", 0.0057, 0.2062, 0.4595]], "relaxed_in": "r²SCAN+rVV10", "starting_structure": "a measured one from the Crystallography Open Database"}, "ground_state": {"method": "r²SCAN+rVV10", "program": "dft", "energy_above_hull_meV_per_atom": 0, "band_gap_eV": 3.55, "band_gap_with_spin_orbit_eV": 3.54, "magnetic_order": "none"}, "notes_on_the_results": {"notes": ["With 2% less and more volume (steps of 0.02 in ln V), and the shape and atoms relaxed, the pressure changes by +0.48 and −0.43 GPa, which is a bulk modulus of 22.6 GPa.", "The r²SCAN+rVV10 gap changes by +26 meV when squeezed and by −34 meV when stretched, so dE/d ln V is −1.51 eV and dE/dP is 66.8 meV per GPa.", "The least direct gap changes by +36 meV when squeezed and by −38 meV when stretched, so its dE/d ln V is −1.86 eV and its dE/dP is 82.2 meV per GPa.", "The remaining notes are on the crystal's structure and ground state.", "Learned potentials relaxed some other structures of this formula and put them higher, and DFT didn't calculate them, so one may still be lower."]}, "run_times": {"this_property": ["r²SCAN+rVV10 relaxation in a fixed cell, 3 runs (28 atoms, 54 k-points): from 25 s (3 steps) to 37 s (4 steps) on 16 vCPUs (AMD EPYC), summing to 92 s.", "r²SCAN+rVV10 single point with band energies, 3 runs (28 atoms, 3×3×3 k-mesh, bands at 8 k-points): 10 to 15 s each on 16 vCPUs (AMD EPYC), summing to 38 s.", "Together these used 35 vCPU-minutes."]}}